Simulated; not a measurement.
{"formula": "Na3Mn2CrSe6", "space_group": "C2/m", "property": "band gap", "method": {"name": "HSE06, without phonons or spin–orbit coupling", "program": "dft", "known_error": "In our tests HSE06 and r²SCAN disagreed on which magnets are half-metals, as on Co₂MnSi and Co₂FeSi, and we have no test of one spin's gap against measurement."}, "notes": ["HSE06 exaggerates a metal's splitting of the spins, and can make a half-metal of one that really has no such gap, or no moments.", "The calculation keeps the crystal's symmetry, so it could miss a gap that needs orbitals or charges to order, or atoms to pair.", "The remaining notes are on the crystal's structure and ground state.", "Without a U, r²SCAN can turn an insulating sulfide or selenide with moments into a metal, as r²SCAN did GaV₄S₈ in our tests, though most such metals had no gap in HSE06 either.", "r²SCAN can give a metal moments that are too large, or that the real one lacks, and can choose the wrong order."], "values": {"band_gap_eV": 0.0, "gap_of_one_spin_eV": 2.79}, "structure": {"cell": {"a": 6.555, "b": 11.356, "c": 7.169, "beta": 107.8}, "sites": [["Na", "2a", 0, 0, 0], ["Na", "4g", 0, 0.3308, 0], ["Mn", "4h", 0, 0.1663, 0.5], ["Cr", "2d", 0, 0.5, 0.5], ["Se", "4i", 0.2421, 0, 0.7055], ["Se", "8j", 0.2318, 0.3367, 0.7057]], "relaxed_in": "r²SCAN", "starting_structure": "a calculated one from the Alexandria database"}, "ground_state": {"method": "r²SCAN", "program": "dft", "energy_above_hull_meV_per_atom": 6, "band_gap_eV": 0.0, "magnetic_order": "ferromagnetic"}, "notes_on_the_results": {"notes": ["It is a half-metal in HSE06: the minority spin has a gap of 2.79 eV, with the Fermi level about 0.5 eV above the gap's lower edge.", "In r²SCAN it is a half-metal too."]}, "run_times": {"this_property": ["HSE06 single point with band energies, 2 runs (12 atoms, 4×4×4 k-mesh, bands at 11 k-points, spin-polarised): 1.9 to 2.9 min each on 16 vCPUs (Intel Xeon).", "PBEsol+U single point, 6 runs (12 atoms, 18 k-points, spin-polarised): 12 to 20 s each on 4 vCPUs (Intel Xeon), summing to 1.7 min.", "PBEsol+U search for the lowest filling of the orbitals (12 atoms, 18 k-points, spin-polarised, light settings): 24 s on 4 vCPUs (Intel Xeon).", "Together these used 84 vCPU-minutes."]}}